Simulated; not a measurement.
{"material": "amorphous Ti₃₉Ga₃₁Nb₂₀Al₁₀ oxide", "family": "optical oxide films and glasses", "design": {"base": "Ti", "second": "Al", "second_percent": 10, "third": "Nb", "third_percent": 20, "fourth": "Ga", "fourth_percent": 31}, "nominal_atomic_percent": {"Al": 3.45, "Ga": 10.71, "Nb": 6.91, "O": 65.46, "Ti": 13.47}, "method": "One cell of this glass, which learned potentials quenched from the melt and DFT then relaxed. One cell's values scatter about the glass's. Springs kept the hot anions from pairing. So fast a quench leaves more disorder than a real glass has, and the composition may really crystallise or unmix. VASP then calculated the cells in r²SCAN+rVV10 at one k-point, without spin. A cell counts as relaxed if no force is over 0.15 eV/Å. A learned potential proposes how the ions follow a strain or a field, and directions in which it slides are pinned. That can leave one cell's modulus a fifth too high. The moduli are Voigt's averages, an upper bound. Neighbours are counted within 1.32 times the cation's usual distance to its three nearest anions, and their means are over the cations. The mean bond length averages each kind of bond's median. The formation energy is from the elements' crystals and molecules, whose runs had their own cutoff and k-meshes, with no correction. The electrons' responses are plain r²SCAN's. The spectrum is of independent electrons on a finer mesh, with the empty bands raised by HSE06's shift. Tauc's line is fitted where α is 30,000 to 200,000 per cm, and no gap is given where it ends well below the cells' lowest transitions. The index is at 633 nm, from ε∞ in a finite field, with that spectrum's dispersion.", "check_against_measurements": {"summary": "Against measurements on dense films and bulk glasses of oxides and oxynitrides, this method's mean error, and its root-mean-square error in a change, were: density 1% low and 5% (45 cases); Young's modulus 18% low and 21% (29 cases); index 1% high and 3% (34 cases); dielectric constant κ 3% low and 37% (76 cases); Tauc gap 13% low and 23% (31 cases, and 1 with no value). Over amorphous materials of all sorts, they were 1% high and 2% for 50 bond lengths, and 1% high and 13% for 53 coordination numbers. No formation energy or thermal conductivity was compared.", "properties": {"density": {"bar": "met", "least_change_taken_as_resolved": "12%"}, "Young's modulus": {"bar": "missed, with an error in a change of 21% (23% among films), against a bar of 11% and 64% for predicting no change", "least_change_taken_as_resolved": "26%"}, "refractive index": {"bar": "missed, with an error in a change of 4.1% among films, against a bar of 3.5% and 19% for predicting no change", "least_change_taken_as_resolved": "7%"}, "dielectric constant κ": {"bar": "missed, with an error in a change of 37% (45% among films), against a bar of 15% and 90% for predicting no change", "least_change_taken_as_resolved": "57%"}, "Tauc gap": {"bar": "missed, with an error in a change of 23%, against a bar of 9% and 39% for predicting no change", "least_change_taken_as_resolved": "26%"}, "mean bond length": {"bar": "missed, with an error in a change of 2.7% among films, against a bar of 2% and 22% for predicting no change", "least_change_taken_as_resolved": "4%"}, "mean coordination number": {"bar": "missed, with an error in a change of 13% (15% among films), against a bar of 10% and 69% for predicting no change", "least_change_taken_as_resolved": "17%"}}}, "atoms_in_the_cell": {"Al": 4, "Ga": 11, "Nb": 7, "O": 68, "Ti": 14}, "density_g_per_cm3": 4.435, "mean_coordination": 5.194, "mean_bond_length_angstrom": 1.926, "formation_energy_ev_per_atom": -2.829, "static_dielectric_constant": 18.798, "refractive_index": 2.143, "tauc_gap_ev": 4.172, "electronic_dielectric_constant": 4.387, "hse06_gap_between_levels_at_gamma_ev": 4.085, "failures": ["It gave no elastic constants. They came out unstable, which this method's noise can cause."], "structure_from_the_learned_potential": {"cubic_cell_side_angstrom": 10.724, "positions_angstrom": {"Al": [[4.831, 0.875, 8.47], [9.038, 4.37, 5.536], [4.488, 4.149, 4.361], [2.466, 5.116, 6.115]], "Ga": [[2.608, 3.079, 9.702], [0.577, 0.91, 8.406], [10.414, 1.9, 4.985], [1.428, 9.077, 10.658], [1.673, 10.117, 4.166], [10.571, 6.236, 0.005], [8.358, 0.575, 3.483], [7.541, 4.009, 0.019], [6.097, 2.748, 6.164], [5.2, 2.206, 0.273], [10.002, 0.139, 0.465]], "Nb": [[2.679, 6.418, 8.922], [4.881, 9.263, 0.449], [10.527, 7.046, 4.631], [6.645, 8.471, 3.54], [5.509, 6.398, 6.369], [3.156, 9.033, 7.173], [10.432, 3.881, 8.103]], "O": [[6.553, 0.421, 8.497], [2.726, 4.892, 10.167], [8.297, 4.016, 1.761], [2.5, 2.689, 0.812], [4.619, 8.163, 6.467], [3.06, 3.501, 5.491], [0.903, 0.01, 9.983], [6.687, 10.298, 4.193], [1.138, 3.217, 2.784], [3.679, 10.246, 8.441], [2.65, 8.631, 3.689], [3.658, 0.92, 4.063], [1.872, 7.76, 7.612], [5.976, 4.813, 3.195], [1.36, 1.287, 4.666], [5.52, 2.565, 4.324], [1.278, 7.274, 10.174], [0.073, 10.173, 7.341], [1.332, 4.83, 7.543], [3.702, 5.749, 7.359], [3.075, 9.074, 0.664], [5.513, 4.093, 0.665], [6.973, 2.26, 10.445], [9.111, 6.914, 0.859], [7.386, 8.171, 1.795], [6.507, 7.183, 4.962], [0.058, 7.348, 2.812], [3.562, 3.926, 2.816], [1.663, 0.25, 2.384], [4.713, 1.538, 6.755], [9.665, 7.487, 6.499], [8.596, 8.36, 3.919], [8.041, 9.454, 7.087], [3.922, 7.582, 9.347], [5.015, 7.355, 3.015], [10.468, 3.43, 5.964], [4.458, 1.577, 1.858], [10.173, 1.924, 0.828], [3.057, 6.104, 1.833], [5.547, 4.525, 5.935], [5.363, 9.775, 2.223], [8.977, 3.464, 9.556], [7.015, 1.641, 2.644], [10.592, 9.121, 0.878], [1.353, 6.14, 5.062], [9.014, 10.347, 2.096], [5.581, 6.833, 0.644], [4.991, 0.213, 10.504], [0.359, 4.816, 1.068], [8.865, 4.908, 7.162], [7.164, 2.73, 7.599], [8.803, 0.121, 9.707], [4.237, 2.347, 9.353], [9.242, 0.451, 5.139], [0.892, 2.814, 9.236], [10.122, 5.709, 9.018], [8.583, 7.942, 9.256], [0.247, 9.054, 4.843], [2.659, 10.214, 5.859], [6.868, 6.597, 7.549], [7.427, 5.639, 9.93], [9.339, 5.606, 4.386], [6.4, 8.777, 9.957], [9.433, 2.346, 3.426], [3.81, 5.858, 4.83], [2.009, 1.59, 7.386], [7.735, 3.358, 5.015], [9.766, 1.902, 7.873]], "Ti": [[7.212, 3.391, 3.263], [4.98, 5.505, 1.69], [7.658, 9.691, 8.821], [2.51, 1.746, 2.619], [7.386, 7.218, 10.701], [9.661, 9.579, 6.198], [8.067, 1.902, 8.855], [2.952, 1.653, 5.932], [3.294, 7.061, 3.461], [5.305, 0.81, 3.277], [8.779, 6.65, 7.919], [9.355, 8.375, 2.112], [2.178, 4.359, 1.6], [10.129, 3.253, 1.894]]}}, "structure_relaxed_by_dft": {"cubic_cell_side_angstrom": 10.712, "positions_angstrom": {"Al": [[4.848, 0.879, 8.376], [8.999, 4.407, 5.535], [4.46, 4.166, 4.339], [2.453, 5.13, 6.111]], "Ga": [[2.625, 3.024, 9.634], [0.577, 0.932, 8.42], [10.347, 1.902, 5.09], [1.429, 9.064, 10.638], [1.635, 10.139, 4.173], [10.544, 6.237, 0.021], [8.36, 0.575, 3.509], [7.549, 3.985, 10.711], [6.105, 2.76, 6.127], [5.244, 2.132, 0.252], [10.002, 0.142, 0.472]], "Nb": [[2.69, 6.397, 8.936], [4.89, 9.205, 0.491], [10.495, 7.053, 4.611], [6.626, 8.485, 3.53], [5.487, 6.415, 6.358], [3.132, 9.052, 7.17], [10.42, 3.904, 8.088]], "O": [[6.551, 0.413, 8.481], [2.754, 4.836, 10.17], [8.287, 3.994, 1.764], [2.52, 2.644, 0.768], [4.563, 8.158, 6.43], [3.042, 3.521, 5.469], [0.938, 0.05, 10.015], [6.699, 10.309, 4.213], [1.192, 3.202, 2.753], [3.731, 10.222, 8.449], [2.619, 8.638, 3.716], [3.622, 0.978, 4.041], [1.874, 7.77, 7.661], [5.97, 4.822, 3.173], [1.299, 1.28, 4.768], [5.501, 2.599, 4.29], [1.309, 7.231, 10.203], [0.116, 10.144, 7.381], [1.366, 4.838, 7.579], [3.694, 5.766, 7.335], [3.075, 9.075, 0.678], [5.547, 4.035, 0.645], [7.028, 2.206, 10.439], [9.058, 6.842, 0.897], [7.353, 8.238, 1.759], [6.48, 7.179, 4.931], [0.067, 7.372, 2.79], [3.591, 3.935, 2.75], [1.609, 0.272, 2.402], [4.712, 1.535, 6.686], [9.651, 7.482, 6.483], [8.576, 8.334, 3.888], [8.036, 9.417, 7.102], [3.95, 7.534, 9.395], [4.994, 7.39, 2.965], [10.449, 3.497, 5.988], [4.474, 1.572, 1.853], [10.146, 1.942, 0.834], [3.051, 6.102, 1.792], [5.539, 4.545, 5.906], [5.338, 9.785, 2.282], [8.984, 3.444, 9.516], [7.015, 1.633, 2.644], [10.509, 9.048, 0.765], [1.294, 6.129, 5.116], [9.076, 10.341, 2.134], [5.608, 6.77, 0.656], [5.037, 0.158, 10.557], [0.36, 4.802, 1.075], [8.815, 4.923, 7.167], [7.13, 2.738, 7.599], [8.809, 0.119, 9.689], [4.28, 2.302, 9.323], [9.19, 0.443, 5.201], [0.864, 2.829, 9.243], [10.114, 5.721, 9.004], [8.587, 7.933, 9.272], [0.221, 9.053, 4.859], [2.657, 10.235, 5.852], [6.839, 6.648, 7.545], [7.431, 5.612, 9.876], [9.299, 5.614, 4.359], [6.385, 8.732, 9.941], [9.455, 2.333, 3.457], [3.773, 5.868, 4.782], [2.06, 1.611, 7.441], [7.736, 3.342, 5.01], [9.756, 1.889, 7.802]], "Ti": [[7.203, 3.385, 3.246], [4.971, 5.428, 1.669], [7.65, 9.668, 8.833], [2.525, 1.756, 2.544], [7.369, 7.183, 10.682], [9.668, 9.565, 6.242], [8.065, 1.878, 8.817], [2.92, 1.671, 5.914], [3.289, 7.087, 3.408], [5.292, 0.812, 3.286], [8.756, 6.663, 7.911], [9.326, 8.362, 2.089], [2.184, 4.357, 1.519], [10.127, 3.242, 1.928]]}}, "run_times": ["melt and quench on the learned potential PET-MAD-S 1.6 (with VASP's single points, to correct its pressure), 6 runs (96 to 104 atoms): 5,961 to 7,660 s each on 4 vCPUs (AMD EPYC).", "r²SCAN+rVV10 relaxation in VASP, 6 runs (96 to 104 atoms): 1,222 to 16,218 s each on 16 vCPUs (AMD EPYC).", "r²SCAN response to a field in VASP, 4 runs (96 to 104 atoms): 1,176 to 3,071 s each on 16 vCPUs (AMD EPYC).", "r²SCAN+rVV10 force constants in VASP, 4 runs (96 to 104 atoms): 815 to 3,652 s each on 16 vCPUs (AMD EPYC).", "r²SCAN+rVV10 elastic constants in VASP, with no result: 7,175 s on 16 vCPUs (AMD EPYC).", "HSE06 levels in VASP, 4 runs (96 to 104 atoms): 238 to 399 s each on 16 vCPUs (AMD EPYC).", "r²SCAN optical spectrum in VASP, 4 runs (96 to 104 atoms): 544 to 1,121 s each on 16 vCPUs (AMD EPYC, Intel Xeon).", "r²SCAN+rVV10 elastic constants in VASP, 5 runs (96 to 104 atoms): 1,735 to 3,147 s each on 16 vCPUs (AMD EPYC)."]}